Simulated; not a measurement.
{"formula": "GeVSe3", "space_group": "P2_1/m", "property": "magnetic ground state among collinear orders", "method": {"name": "r²SCAN+rVV10", "program": "dft", "known_error": "On metals of V to Ni other than oxides and halides in our tests, it told rightly whether a magnet has a net moment or is an antiferromagnet in 82 of 96, made strong magnets' net moments 14% too large on average, and gave moments to 13 of 22 that have no magnetic order. Its competing phases and elements may have used any of our builds. Put on one zero, their energies agreed within 0.13 meV per atom in nine of ten, but about one magnetic run in fifty ended in another state."}, "notes": ["The moments are spins alone, and a site's is that within a sphere whose radius is about 0.4 of its atom's shortest bond.", "A label such as Se2 counts that element's sites, in the structure's order.", "Plain r²SCAN's moments in the antiferromagnetic metals that we tested were about right where the measured ones are large, but 1 to 2 μB too high where those are about 2 μB or less. Plain r²SCAN also gives moments, small or large, to many metals that have no magnetic order."], "caution": "Some of these results are doubtful; see the notes after them.", "values": {"magnetic_order": "antiferromagnetic", "kind_of_order_is_decided_in_this_method": true, "net_moment_μB_per_formula_unit": 0.0, "site_moments_μB": {"Ge": [0.04, -0.04], "V": [1.79, -1.79], "Se2": [0.13, -0.13], "Se3": [0.09, -0.09]}, "list_of_orders": [{"order": "the ground state's order (spins opposed in none of the V–V pairs at 3.59 Å, all at 3.73 Å, all at 6.38 Å and none at 6.62 Å)", "energy_meV_per_magnetic_atom": -72}, {"order": "spins opposed in none of the V–V pairs at 3.59 Å, all at 3.73 Å, none at 6.38 Å and none at 6.62 Å", "energy_meV_per_magnetic_atom": -71}, {"order": "spins opposed in none of the V–V pairs at 3.59 Å, none at 3.73 Å, all at 6.38 Å and all at 6.62 Å", "energy_meV_per_magnetic_atom": -31}, {"order": "spins opposed in none of the V–V pairs at 3.59 Å, none at 3.73 Å, none at 6.38 Å and all at 6.62 Å", "energy_meV_per_magnetic_atom": -31}, {"order": "parallel spins", "energy_meV_per_magnetic_atom": 0}, {"order": "spins opposed in all of the V–V pairs at 3.59 Å, half at 3.73 Å, half at 6.38 Å and all at 6.62 Å", "energy_meV_per_magnetic_atom": 24}]}, "structure": {"cell": {"a": 6.62, "b": 3.568, "c": 9.182, "beta": 89.9}, "sites": [["Ge", "2e", 0.0672, 0.25, 0.2938], ["V", "2e", 0.4291, 0.25, 0.6631], ["Se", "2e", 0.1178, 0.25, 0.8346], ["Se", "2e", 0.4106, 0.25, 0.181], ["Se", "2e", 0.7456, 0.25, 0.4938]], "relaxed_in": "r²SCAN+rVV10", "starting_structure": "a calculated one from the Alexandria database"}, "ground_state": {"method": "r²SCAN+rVV10", "program": "dft", "energy_above_hull_meV_per_atom": 47}, "notes_on_the_results": {"notes": ["By their coarse meshes of k-points, the list's energies can be several meV off.", "Spins are parallel out to 3.57 Å, and opposed in all of the V–V pairs at 3.61 Å. The spins form alternating (001) layers, 3.0 to 6.2 Å apart.", "This is the lowest state found from 11 collinear starts. The list's distances and energies, per V, are from rougher runs with fewer k-points, on the structure relaxed from parallel spins. With the two compared states relaxed and with the full k-points, this state lies 86 meV per V below parallel spins. The list leaves out further states, from −9.1 up.", "The ground state's bands, in r²SCAN+rVV10, touch or overlap only slightly, and that functional can close a real gap."]}}